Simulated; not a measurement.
{"formula": "Ag3AsSe4", "space_group": "Pmn2_1", "property": "relaxed structure and formation energy", "method": {"name": "r²SCAN+rVV10", "program": "dft", "known_error": "On compounds with a large volume per atom in our tests, it missed measured formation enthalpies by 0.06 eV per atom and volumes by 1.7% on average. Its competing phases and elements may have used any of our builds. Put on one zero, their energies agreed within 0.13 meV per atom in nine of ten, but about one magnetic run in fifty ended in another state."}, "notes": ["The hull is built from a list of measured and predicted phases of these elements, in the same method. Most of those were relaxed by a learned potential and then loosely by DFT, which in a few left the potential's cell as it was.", "In our tests the cohesive energies of 22 transition metals missed by 0.4 eV per atom on average, and a compound carries its elements' errors in proportion.", "A label such as Ag1 counts that element's sites, in the structure's order.", "The formation energy is relative to fcc Ag, grey As and trigonal Se.", "r²SCAN+rVV10 puts Cu's and Ag's filled d levels too high, so such a compound's gap is typically 0.6 to 1.1 eV too narrow, and can close."], "caution": "Some of these results are doubtful; see the notes after them.", "values": {"formation_energy_eV_per_atom": -0.085, "energy_above_hull_meV_per_atom": 39, "cohesive_energy_eV_per_atom": 3.01, "band_gap_eV": 0.33, "gap_is_direct": false, "least_direct_gap_eV": 0.41, "density_g_per_cm3": 6.03, "volume_Å3_per_atom": 24.59, "magnetic_order": "none", "dimensions_of_bonding": 3, "is_polar": true, "nearest_neighbours_Å": {"As–Se": 2.35, "Ag–Se": 2.59}, "neighbours": {"Ag1": "4 Se (3 at 2.61 and 1 at 2.90 Å) and 2 Ag at 3.06 Å [AgSe₄, with angles of 84, 97, 108 and 126°]", "Ag2": "4 Se at 2.59 to 2.75 Å and 2 Ag at 3.06 and 3.19 Å [AgSe₄, with angles of 91 to 140°]", "As": "4 Se (3 at 2.35 and 1 at 2.36 Å) [AsSe₄ tetrahedron, angles 106 to 117°]", "Se1": "1 As at 2.36 Å and 3 Ag (2 at 2.59 and 1 at 2.90 Å)", "Se2": "1 As at 2.35 Å and 3 Ag (1 at 2.61 and 2 at 2.75 Å)", "Se3": "1 As at 2.35 Å and 3 Ag (1 at 2.61, 1 at 2.62 and 1 at 2.74 Å)"}, "lowest_mixture_of_other_formulas": [{"formula": "Ag3AsSe3", "space_group": "Pnma", "share_of_atoms": 0.583, "formation_energy_eV_per_atom": -0.136}, {"formula": "AgSe2", "space_group": "Pa-3", "share_of_atoms": 0.25, "formation_energy_eV_per_atom": -0.088, "structure_is_by_analogy": true}, {"formula": "AgAsSe2", "space_group": "R-3", "share_of_atoms": 0.167, "formation_energy_eV_per_atom": -0.141, "structure_is_by_analogy": true}], "energy_above_that_mixture_meV_per_atom": 39}, "structure": {"cell": {"a": 7.97, "b": 7.41, "c": 6.663}, "sites": [["Ag", "2a", 0, 0.1628, 0], ["Ag", "4b", 0.2002, 0.2793, 0.3707], ["As", "2a", 0, 0.7996, 0.3997], ["Se", "2a", 0, 0.0755, 0.576], ["Se", "2a", 0, 0.8135, 0.0469], ["Se", "4b", 0.2354, 0.6293, 0.4984]], "relaxed_in": "r²SCAN+rVV10", "before_relaxation": {"source": "a calculated one from the Alexandria database", "space_group": "Pmn2_1", "cell": {"a": 8.328, "b": 7.368, "c": 6.979}, "sites": [["Ag", "2a", 0, 0.15, 0], ["Ag", "4b", 0.2351, 0.3107, 0.4552], ["As", "2a", 0, 0.821, 0.4737], ["Se", "2a", 0, 0.1198, 0.6094], ["Se", "2a", 0, 0.8106, 0.1297], ["Se", "4b", 0.2347, 0.6578, 0.5808]]}}, "notes_on_the_results": {"notes": ["DFT reaches this structure both by itself and after a learned potential has taken the relaxation's first steps. No distortion of lower symmetry was looked for, except any that an order of spins or orbitals brings, so the crystal may be unstable against one.", "With a gap as narrow as this crystal's, r²SCAN+rVV10 can put the wrong valley lowest, as it does in Ge.", "The crystal's relaxation moved far from the starting structure.", "Through its 4 Se, each Ag shares corners with 8 Ag (Ag–Se–Ag 72 to 130°) and 4 As. Through its 4 Se, As shares corners with 12 Ag.", "An estimate puts this formula's other structure higher. It rests on a stored DFT result in the DFT code's r²SCAN, shifted by a fit to the scale of the DFT code's r²SCAN+rVV10. Only the shift depends on a structure that a learned potential relaxed.", "No moments survive from a start with parallel spins.", "The band gap is indirect, from a point near k = (0, 0, 0.39) to Γ. The least direct gap lies at Γ. Here k is in the reciprocal axes of the conventional cell."]}, "run_times": {"relaxation_and_ground_state": ["The learned potential PET-MAD, first guess at the structure, which DFT may not use (16 atoms): 14 s on 4 vCPUs (AMD EPYC).", "r²SCAN+rVV10 single point, 7 runs (16 atoms): from 22 s (36 k-points, light settings) to 2.0 min (128 k-points) on 4 vCPUs, summing to 5.1 min.", "r²SCAN+rVV10 relaxation, 2 runs (16 atoms): 35 s (24 k-points, 8 steps) and 2.9 min (48 k-points, 7 steps) on 4 vCPUs.", "r²SCAN+rVV10 single point with band energies (16 atoms, 72 k-points, bands at 94 k-points): 4 s on one H100 GPU.", "r²SCAN+rVV10 single point with band energies (16 atoms, 72 k-points, bands at 11 k-points): 80 s on 4 vCPUs (Intel Xeon Platinum 8259CL).", "Together these used 41 vCPU-minutes and 4 s of an H100."]}}